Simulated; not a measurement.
{"formula": "YSc4Rh5", "space_group": "P4/mmm", "property": "optical response and colour of a metal", "method": {"name": "r²SCAN", "program": "dft", "known_error": "In our tests on 21 metals, its reflectance near 633 nm missed the measured one by 4 percentage points in the median, but by 19 to 28 in copper, TiN and AuAl₂, and in an earlier test by 38 in VN."}, "notes": ["The spectrum is that of independent particles, without local fields or spin–orbit coupling. The free electrons' damping isn't calculated, but taken as 0.1 eV. The transitions between bands are smeared by 0.1 eV, and their lifetimes, which would smooth peaks and dips, are left out.", "A reflectance is a flat surface's at normal incidence, and the colour is that of its mirror reflection in daylight. They and ε are means over polarisations. The film is free-standing and has that mean ε, and the sunlight is AM1.5G. The sphere is far smaller than the wavelength, and a value for a range is a mean over photon energy. The dip is the lowest clear local minimum from 390 to 750 nm, and its place is only rough.", "The lowest plasmon is taken as the first energy at which ε₁ rises through zero with an ε₂ under 2, or under 5 if that zero is sharp. The strongest peak of energy loss can lie far higher. Over 8 eV ε₁ often grazes zero, so the plasmon can be many eV wide, and another zero could have counted. Its energy hasn't been tested against measurement."], "values": {"unscreened_plasma_energy_of_free_electrons_eV": 4.54, "least_unscreened_plasma_energy_over_polarisations_eV": 4.45, "polarisation_of_plasmon_and_onset": "none, as they are those of the mean ε", "lowest_plasmon_eV": 10.97, "interband_onset_eV": null, "reflectance_percent": {"450 nm": 29, "550 nm": 46, "633 nm": 56, "650 nm": 56}, "permittivity_at_633_nm": {"ε1": -5.0, "ε2": 12}, "dip_in_reflectance": {"wavelength_nm": 430, "reflectance_percent": 28}, "interband_ε2": {"0.5 eV": 87, "0.75 eV": 51, "1 eV": 37, "1.25 eV": 23, "1.5 eV": 16, "2 eV": 11, "3 eV": 6.4, "5 eV": 13}, "plasmonic_quality_−ε1/ε2_at_633_nm": 0.42, "colour_CIELAB": {"L*": 74, "a*": 4, "b*": 21, "C*": 21}, "sunlight_absorbed_by_an_opaque_piece_percent": 41, "daylight_through_a_10_nm_film_percent": 44, "width_of_hyperbolic_range_eV": 0.0, "absorption_of_a_small_sphere_in_water_um2_per_um3": {"400 to 700 nm": 23, "700 to 1350 nm": 5.9}, "mean_interband_ε2_from_800_to_2500_nm": 39}, "structure": {"cell": {"a": 3.239, "c": 16.388}, "sites": [["Y", "1a", 0, 0, 0], ["Sc", "2g", 0, 0, 0.2069], ["Sc", "2g", 0, 0, 0.4024], ["Rh", "1d", 0.5, 0.5, 0.5], ["Rh", "2h", 0.5, 0.5, 0.1126], ["Rh", "2h", 0.5, 0.5, 0.3057]], "relaxed_in": "r²SCAN", "starting_structure": "a calculated one from the Alexandria database"}, "ground_state": {"method": "r²SCAN", "program": "dft", "energy_above_hull_meV_per_atom": 17, "magnetic_order": "none"}, "notes_on_the_results": {"notes": ["The free electrons' plasma energy is 4.54 eV (4.4 across c and 4.7 along c). The mean ε₁ first rises through zero at 2.45 eV, but with an ε₂ of 7.4 that is too damped to count as a plasmon. The lowest zero that is sharp, or has little loss, is the plasmon at 10.97 eV.", "Up to 8 eV, the mean ε₂ of the transitions between bands has a local peak of 22 at 4.4 eV. It is already over 1 at 0.3 eV, the lowest energy that is looked at, so no onset is given. A clear window, in which it stays under 1 just above the plasmon, is looked for only where the plasmon lies under 5 eV.", "Between 0.5 and 5 eV, a small sphere of it in water absorbs with its most prominent peak at 2.35 eV, where its cross-section for each volume is 30 μm² per μm³ and ε is −1.6 + 7.5i for the polarisation that absorbs most. By 5 eV that cross-section has risen further, to 41. The sphere's plasmon needs ε₁ near −3.5 and a small ε₂."]}, "run_times": {"this_property": ["r²SCAN single point with independent-particle optics (10 atoms, 507 k-points, 173 bands, k·p interpolation between the k-points): 3.1 min on 4 vCPUs (AMD EPYC)."]}}